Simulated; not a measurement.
{"formula": "TlVO2(SO4)·3H2O", "space_group": "P2_1", "property": "phonon spectrum", "method": {"name": "harmonic phonons by finite displacements in r²SCAN", "program": "The DFT code for the forces and phonopy 4.13 for the dynamical matrices, with our own scripts for the force constants, their interpolation and the sums", "known_error": "In our tests of r²SCAN on insulators without moments, the highest optical frequency at Γ, without any longitudinal shift, was typically 1.3% from the measured one (91 crystals) and the entropy at 298 K 1.2% (62), with nine in ten within about 6 and 4%, but one soft polar mode was 30% too low. Those tests had phonopy's usual interpolation, and not this one, which hasn't been tested against measurement. It's least sure for the softest sound waves, which it can make too stiff or too soft, and so for the displacements, above all in layers, chains or molecules."}, "notes": ["The force constants are from frozen waves at 8 distinct wavevectors, on a superlattice that is at least 12 Å across.", "The LO–TO splitting is from Born charges and ε∞ found by perturbation theory with r²SCAN.", "The optical frequencies at Γ are without the shift of the longitudinal modes.", "The sums over the modes are given whether or not the crystal survives to each temperature, and leave out anharmonicity and thermal expansion.", "An instability between the calculated wavevectors could be missed, as could a weak one to a uniform strain.", "The Debye temperature is that of a Debye spectrum with the same mean frequency, and can lie far from the usual one, which rests on the sound waves.", "Wavevectors q are in the reciprocal axes of the conventional cell.", "The vibrations are calculated without spin–orbit coupling, which can shift them with such heavy atoms.", "The remaining notes are on the crystal's structure and ground state.", "In our tests on thirteen oxides of pentavalent V, the gap in r²SCAN was from 13% narrower than the measured one to 30% wider, and more often wider."], "values": {"has_imaginary_modes": false, "highest_frequency_cm-1": 3682, "optical_frequencies_at_gamma_cm-1": [32, 40, 45, 52, 53, 56, 62, 75, 88, 92, 102, 104, 116, 117, 128, 141, 145, 145, 155, 166, 168, 181, 182, 185, 191, 193, 196, 201, 204, 245, 250, 251, 264, 272, 275, 289, 290, 296, 299, 313, 317, 366, 368, 389, 391, 432, 434, 444, 446, 452, 455, 483, 488, 535, 544, 563, 568, 577, 590, 607, 610, 615, 634, 665, 671, 700, 711, 723, 723, 733, 742, 825, 825, 878, 913, 954, 954, 962, 967, 999, 999, 1006, 1006, 1124, 1129, 1198, 1225, 1629, 1632, 1655, 1661, 1673, 1677, 3044, 3054, 3383, 3397, 3493, 3495, 3510, 3518, 3566, 3574, 3672, 3673], "highest_longitudinal_frequency_at_gamma_cm-1": 3682, "frequencies_at_zone_boundary_cm-1": {"q = (0, 1/2, 0)": [25, 25, 31, 31, 43, 43, 55, 55, 65, 65, 75, 75, 99, 99, 112, 112, 121, 121, 136, 136, 156, 156, 170, 170, 181, 181, 188, 188, 195, 195, 204, 204, 249, 249, 258, 258, 274, 274, 289, 289, 298, 298, 314, 314, 367, 367, 391, 391, 434, 434, 446, 446, 455, 455, 486, 486, 541, 541, 569, 569, 585, 585, 609, 609, 628, 628, 669, 669, 708, 708, 724, 724, 740, 740, 826, 826, 904, 904, 955, 955, 965, 965, 999, 999, 1006, 1006, 1131, 1131, 1225, 1225, 1632, 1632, 1658, 1658, 1676, 1676, 3058, 3058, 3395, 3395, 3495, 3495, 3520, 3520, 3572, 3572, 3673, 3673], "q = (1/2, 0, 0)": [33, 37, 37, 39, 49, 51, 74, 74, 76, 79, 86, 87, 99, 107, 109, 119, 126, 140, 148, 150, 160, 163, 166, 166, 170, 176, 187, 188, 190, 195, 210, 220, 240, 251, 253, 264, 272, 276, 294, 306, 306, 315, 354, 362, 364, 370, 386, 392, 426, 426, 450, 452, 470, 475, 481, 482, 537, 543, 570, 572, 575, 579, 598, 602, 620, 630, 670, 674, 695, 710, 733, 735, 743, 750, 832, 836, 879, 898, 956, 963, 982, 990, 1004, 1007, 1042, 1056, 1114, 1117, 1198, 1216, 1623, 1626, 1662, 1664, 1676, 1679, 3053, 3059, 3386, 3401, 3493, 3498, 3514, 3515, 3568, 3576, 3673, 3673], "q = (1/2, 0, 1/2)": [34, 36, 39, 40, 45, 52, 65, 66, 71, 87, 87, 90, 92, 97, 106, 117, 122, 126, 151, 152, 155, 160, 164, 168, 176, 178, 185, 186, 197, 200, 214, 219, 240, 250, 250, 262, 268, 280, 304, 308, 309, 324, 334, 343, 363, 370, 386, 391, 426, 434, 455, 460, 473, 475, 476, 479, 535, 550, 567, 571, 576, 582, 596, 602, 615, 627, 669, 673, 696, 710, 723, 736, 745, 755, 837, 839, 883, 893, 958, 972, 984, 985, 996, 1003, 1041, 1050, 1111, 1126, 1199, 1215, 1625, 1626, 1661, 1665, 1674, 1677, 3046, 3064, 3388, 3406, 3491, 3493, 3511, 3514, 3568, 3574, 3674, 3676], "q = (0, 1/2, 1/2)": [34, 34, 38, 38, 48, 48, 59, 59, 70, 70, 88, 88, 100, 100, 111, 111, 125, 125, 140, 140, 147, 147, 164, 164, 178, 178, 186, 186, 194, 194, 200, 200, 252, 252, 258, 258, 278, 278, 287, 287, 299, 299, 312, 312, 368, 368, 392, 392, 437, 437, 446, 446, 468, 468, 478, 478, 546, 546, 565, 565, 579, 579, 606, 606, 621, 621, 669, 669, 712, 712, 725, 725, 741, 741, 827, 827, 904, 904, 952, 952, 966, 966, 999, 999, 1010, 1010, 1137, 1137, 1219, 1219, 1631, 1631, 1659, 1659, 1676, 1676, 3049, 3049, 3391, 3391, 3499, 3499, 3514, 3514, 3575, 3575, 3678, 3678], "q = (0, 0, 1/2)": [35, 35, 37, 40, 45, 48, 56, 60, 71, 80, 86, 88, 95, 97, 108, 115, 123, 132, 140, 143, 148, 149, 158, 160, 174, 176, 190, 191, 192, 197, 202, 204, 247, 253, 255, 260, 278, 280, 286, 287, 292, 302, 313, 313, 366, 370, 389, 392, 436, 438, 444, 450, 464, 469, 474, 483, 546, 547, 566, 566, 579, 580, 607, 609, 615, 631, 667, 668, 707, 713, 725, 730, 734, 745, 827, 827, 886, 926, 950, 957, 963, 972, 998, 1002, 1005, 1012, 1131, 1151, 1202, 1230, 1629, 1634, 1657, 1660, 1673, 1678, 3047, 3048, 3384, 3398, 3495, 3502, 3510, 3520, 3570, 3580, 3675, 3681], "q = (1/2, 1/2, 0)": [35, 35, 39, 39, 50, 50, 74, 74, 79, 79, 91, 91, 97, 97, 114, 114, 128, 128, 153, 153, 160, 160, 164, 164, 174, 174, 184, 184, 198, 198, 216, 216, 248, 248, 256, 256, 273, 273, 303, 303, 308, 308, 358, 358, 365, 365, 390, 390, 426, 426, 451, 451, 472, 472, 483, 483, 541, 541, 570, 570, 577, 577, 598, 598, 625, 625, 673, 673, 701, 701, 734, 734, 747, 747, 836, 836, 888, 888, 959, 959, 986, 986, 1005, 1005, 1047, 1047, 1115, 1115, 1208, 1208, 1624, 1624, 1663, 1663, 1677, 1677, 3056, 3056, 3394, 3394, 3495, 3495, 3515, 3515, 3572, 3572, 3673, 3673], "q = (1/2, 1/2, 1/2)": [36, 36, 38, 38, 48, 48, 68, 68, 80, 80, 90, 90, 98, 98, 106, 106, 118, 118, 153, 153, 156, 156, 168, 168, 179, 179, 186, 186, 198, 198, 216, 216, 249, 249, 255, 255, 270, 270, 307, 307, 316, 316, 338, 338, 365, 365, 390, 390, 430, 430, 459, 459, 475, 475, 477, 477, 543, 543, 569, 569, 577, 577, 599, 599, 621, 621, 671, 671, 702, 702, 729, 729, 751, 751, 839, 839, 888, 888, 966, 966, 985, 985, 999, 999, 1045, 1045, 1118, 1118, 1208, 1208, 1625, 1625, 1663, 1663, 1676, 1676, 3056, 3056, 3396, 3396, 3493, 3493, 3512, 3512, 3571, 3571, 3675, 3675]}, "dispersion_cm-1": {"(ζ, 0, 0)": {"ζ = 0": [0, 0, 0, 32, 40, 45, 52, 56, 56, 64, 75, 88, 92, 101, 106, 116, 117, "…", 3526, 3566, 3577, 3672, 3673], "ζ = 1/4*": [25, 29, 36, 41, 44, 47, 56, 65, 76, 83, 86, 89, 102, 108, 114, "…", 3521, 3567, 3576, 3673, 3673], "ζ = 1/2": [33, 37, 37, 39, 49, 51, 74, 74, 76, 79, 86, 87, 99, 107, 109, "…", 3515, 3568, 3576, 3673, 3673]}, "(0, ζ, 0)": {"ζ = 0": [0, 0, 0, 32, 40, 45, 53, 56, 62, 66, 77, 88, 92, 102, 104, 116, 120, "…", 3522, 3570, 3574, 3672, 3673], "ζ = 1/4*": [14, 17, 27, 31, 39, 45, 53, 56, 63, 67, 73, 84, 93, 104, 105, "…", 3521, 3571, 3573, 3672, 3673], "ζ = 1/2": [25, 25, 31, 31, 43, 43, 55, 55, 65, 65, 75, 75, 99, 99, 112, 112, 121, 121, 136, 136, 156, 156, 170, 170, 181, 181, 188, 188, 195, 195, "…", 3395, 3395, 3495, 3495, 3520, 3520, 3572, 3572, 3673, 3673]}, "(0, 0, ζ)": {"ζ = 0": [0, 0, 0, 32, 40, 45, 52, 56, 57, 74, 75, 89, 92, 101, 105, 116, 117, "…", 3526, 3566, 3582, 3672, 3682], "ζ = 1/4*": [22, 26, 36, 38, 41, 45, 55, 57, 69, 76, 80, 91, 92, 98, 103, "…", 3523, 3568, 3581, 3674, 3682], "ζ = 1/2": [35, 35, 37, 40, 45, 48, 56, 60, 71, 80, 86, 88, 95, 97, 108, "…", 3520, 3570, 3580, 3675, 3681]}}, "density_of_states": {"bin_width_cm-1": 200, "percent_of_modes": [28, 17, 13, 11, 8, 5, 2, 0, 6, 0, 0, 0, 0, 0, 0, 2, 2, 6, 2]}, "mean_frequency_cm-1": 846, "mean_frequency_by_element_cm-1": {"Tl": 44, "V": 362, "H": 1681, "S": 673, "O": 451}, "debye_temperature_of_the_mean_frequency_K": 1623, "widest_gap_cm-1": 1364, "branch_groups": [{"branches": 32, "range_cm-1": [0, 222], "kinetic_energy_percent": {"O": 66, "Tl": 19}}, {"branches": 24, "range_cm-1": [238, 489], "kinetic_energy_percent": {"O": 75, "H": 13, "V": 10}}, {"branches": 2, "range_cm-1": [534, 550], "kinetic_energy_percent": {"H": 84, "O": 12}}, {"branches": 4, "range_cm-1": [563, 590], "kinetic_energy_percent": {"H": 46, "O": 43, "S": 10}}, {"branches": 4, "range_cm-1": [596, 644], "kinetic_energy_percent": {"H": 47, "O": 39, "S": 13}}, {"branches": 2, "range_cm-1": [665, 674], "kinetic_energy_percent": {"O": 68, "S": 19, "H": 12}}, {"branches": 6, "range_cm-1": [695, 755], "kinetic_energy_percent": {"H": 92}}, {"branches": 2, "range_cm-1": [825, 839], "kinetic_energy_percent": {"H": 90}}, {"branches": 2, "range_cm-1": [878, 932], "kinetic_energy_percent": {"O": 70, "V": 25}}, {"branches": 8, "range_cm-1": [950, 1058], "kinetic_energy_percent": {"O": 58, "H": 25, "S": 11}}, {"branches": 2, "range_cm-1": [1111, 1157], "kinetic_energy_percent": {"O": 61, "S": 37}}, {"branches": 2, "range_cm-1": [1198, 1236], "kinetic_energy_percent": {"O": 55, "S": 44}}, {"branches": 2, "range_cm-1": [1623, 1634], "kinetic_energy_percent": {"H": 93}}, {"branches": 2, "range_cm-1": [1655, 1665], "kinetic_energy_percent": {"H": 94}}, {"branches": 2, "range_cm-1": [1672, 1680], "kinetic_energy_percent": {"H": 93}}, {"branches": 2, "range_cm-1": [3044, 3075], "kinetic_energy_percent": {"H": 94}}, {"branches": 2, "range_cm-1": [3383, 3411], "kinetic_energy_percent": {"H": 94}}, {"branches": 2, "range_cm-1": [3491, 3502], "kinetic_energy_percent": {"H": 95}}, {"branches": 2, "range_cm-1": [3510, 3529], "kinetic_energy_percent": {"H": 95}}, {"branches": 2, "range_cm-1": [3566, 3583], "kinetic_energy_percent": {"H": 93}}, {"branches": 2, "range_cm-1": [3672, 3682], "kinetic_energy_percent": {"H": 94}}], "zero_point_energy_meV_per_atom": 157.3, "vibrational_free_energy_meV_per_atom": {"50 K": 157, "100 K": 155, "200 K": 146, "298 K": 131, "600 K": 58, "1000 K": -83}, "vibrational_entropy_J_per_K_mol_atoms": {"50 K": 2.3, "100 K": 5.8, "200 K": 11.9, "298 K": 17.0, "600 K": 28.6, "1000 K": 38.8}, "isochoric_heat_capacity_J_per_K_mol_atoms": {"50 K": 3.4, "100 K": 6.8, "200 K": 11.2, "298 K": 14.2, "600 K": 18.8, "1000 K": 21.1}, "isochoric_specific_heat_at_298_K_J_per_g_K": 0.585, "mean_on_site_force_constant_N_per_m": {"Tl": 30, "V": 653, "H": 262, "S": 1196, "O": 408}, "rms_displacement_along_one_axis_at_298_K_Å": {"Tl": 0.154, "V": 0.101, "H": 0.185, "S": 0.1, "O": 0.135}, "rms_displacement_along_one_axis_at_0_K_Å": {"Tl": 0.046, "V": 0.044, "H": 0.142, "S": 0.045, "O": 0.069}, "rms_displacement_by_axis_at_298_K_Å": {"Tl": {"a": 0.14, "b": 0.163, "c": 0.149}, "V": {"a": 0.082, "b": 0.106, "c": 0.11}, "H": {"a": 0.182, "b": 0.188, "c": 0.185}, "S": {"a": 0.081, "b": 0.107, "c": 0.106}, "O": {"a": 0.125, "b": 0.139, "c": 0.14}}}, "structure": {"cell": {"a": 6.212, "b": 9.797, "c": 6.703, "beta": 107.99}, "sites": [["Tl", "2a", 0.1794, -0.0034, 0.1784], ["V", "2a", 0.123, 0.3418, 0.3765], ["H", "2a", 0.0266, 0.1083, 0.6489], ["H", "2a", 0.1906, 0.613, 0.2675], ["H", "2a", 0.2794, 0.5499, 0.6921], ["H", "2a", 0.3252, 0.4161, 0.8177], ["H", "2a", 0.3897, 0.6881, 0.076], ["H", "2a", 0.4694, 0.1968, 0.6903], ["S", "2a", 0.4141, 0.847, 0.7346], ["O", "2a", 0.0449, 0.2895, 0.137], ["O", "2a", 0.0681, 0.5538, 0.2881], ["O", "2a", 0.1821, 0.2006, 0.5164], ["O", "2a", 0.1787, 0.8725, 0.5882], ["O", "2a", 0.2258, 0.4559, 0.6887], ["O", "2a", 0.3777, 0.7097, 0.2134], ["O", "2a", 0.4402, 0.3886, 0.3977], ["O", "2a", 0.4419, 0.7019, 0.7885], ["O", "2a", 0.4609, 0.9341, 0.9186]], "relaxed_in": "r²SCAN", "starting_structure": "a calculated one from the Materials Project"}, "ground_state": {"method": "r²SCAN", "program": "dft", "energy_above_hull_meV_per_atom": 1, "magnetic_order": "none"}, "notes_on_the_results": {"notes": ["For the interpolation, each force constant, apart from the dipoles' part, which is summed by Ewald's method, is shared among its pair's periodic images, with weights that fall as the seventh power of their distance, and the shares are then adjusted to meet Born and Huang's conditions of rotational invariance and zero stress. That leaves the modes at the superlattice's own wavevectors as they were calculated.", "The zone's boundary is listed only where a wave doubles the cell. The softest mode there has 66% of its kinetic energy on Tl and 21% on O. Tl moves furthest.", "The dispersion's lines are in the reciprocal axes of the conventional cell, and run from Γ up to the wave that doubles the primitive cell. A point with * is interpolated, which is least sure for the lowest branches, and can make a real mode imaginary, or an imaginary one real. At ζ = 0 the longitudinal modes have their shift for that direction. Only the lowest and the highest modes are listed, and … stands for the rest."]}, "run_times": {"this_property": ["r²SCAN single point, 487 runs: from 9 s (36 atoms, 64 k-points) to 84 s (72 atoms, 32 k-points) on 16 vCPUs, summing to 4.5 h.", "r²SCAN DFPT permittivity and Born charges with their ground state (36 atoms, 24 k-points, further k-points of its own for the field's response): 62 s on 16 vCPUs (Intel Xeon).", "phonopy, phonon spectrum and thermal properties from given force constants (36 atoms): 17 s on 4 vCPUs (AMD EPYC).", "phonopy, phonon spectrum and thermal properties from given force constants (36 atoms): 84 s on 1 vCPU (Intel Xeon).", "phonopy, phonon density of states from given force constants (36 atoms): 22 s on 1 vCPU (Intel Xeon).", "phonopy, phonon dispersion from given force constants (36 atoms): 1 s on 1 vCPU (Intel Xeon).", "Together these used 72 vCPU-hours."]}}